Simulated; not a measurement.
{"formula": "Ba3Ag", "space_group": "Cmcm", "property": "surface energy and work function", "of": {"face": "(0 1 0)", "termination": "Ba, with 2 Ba at 0.84 Å beneath it as cut"}, "method": {"name": "r²SCAN on a slab", "program": "dft", "known_error": "In our r²SCAN tests on four faces of Fe and Ni, work functions were 0.25 to 1.0 eV too low, and Fe's mean surface energy matched measurement; other magnets' are untested."}, "notes": ["The slab was started in the crystal's magnetic order, and no other was tried at the face.", "The surface stress is rough: in our test on one face of a metal, it went from 0.8 to 1.9 N/m with the mesh and the thickness.", "Layers, chains or molecules can stay where the learned potential left them, with forces under the limit, so the outer atoms' moves are unsure.", "The cut breaks 3.7 Ba–Ba (4.54 Å) bonds per nm², for the two new faces together.", "The slab is bare and stoichiometric. A learned potential (PET-OMat) chose its cut and starting positions, from which r²SCAN relaxed it. A reconstruction may have been missed, and no other thickness was tried.", "The remaining notes are on the crystal's structure and ground state.", "r²SCAN can give a metal moments that are too large, or that the real one lacks, and can choose the wrong order."], "caution": "The crystal's structure or ground state is in some doubt; see the notes after the results.", "values": {"surface_energy_J_per_m2": 0.28, "work_function_eV": 2.64, "tensile_surface_stress_averaged_over_directions_N_per_m": 0.1, "outer_atoms_move_out_from_slab_middle_A": {"Ba": 0.02}}, "structure": {"cell": {"a": 4.631, "b": 14.967, "c": 11.608}, "sites": [["Ba", "4c", 0, 0.0844, 0.25], ["Ba", "8f", 0, 0.3591, 0.0721], ["Ag", "4c", 0, 0.7526, 0.25]], "relaxed_in": "r²SCAN", "starting_structure": "a calculated one from the Alexandria database", "slab": {"atoms": 16, "thickness_A": 15.0, "surface_cell": {"a": 4.63, "b": 11.61, "gamma": 90.0}}}, "ground_state": {"method": "r²SCAN", "program": "dft", "energy_above_hull_meV_per_atom": 9, "magnetic_order": "ferromagnetic", "kind_of_order_is_decided_in_this_method": false}, "notes_on_the_results": {"notes": ["The remaining notes are on the crystal's structure and ground state.", "The magnetic order is undecided, since a rougher run with opposed spins, which are slight within the atomic spheres, ended near or below parallel spins and wasn't followed up."]}, "run_times": {"this_property": ["The learned potential PET-OMat, first guess at the structure, which DFT may not use (8 atoms): 10 s on 4 vCPUs (Intel Xeon).", "The learned potential PET-OMat, screening and relaxations of candidate slabs, 3 runs (at most 96 atoms): from 21 s (1 face) to 2.5 min (13 faces) on 16 vCPUs (AMD EPYC), summing to 3.5 min.", "r²SCAN relaxation in a fixed cell, 3 runs (spin-polarised, cell with vacuum): from 1.9 min (8 atoms, 64 k-points, 5 steps) to 7.0 min (16 atoms, 24 k-points, 7 steps) on 16 vCPUs, summing to 12 min.", "r²SCAN single point, 6 runs (spin-polarised): from 2.2 min (8 atoms, 504 k-points) to 4.2 min (8 atoms, 528 k-points) on 16 vCPUs, summing to 19 min.", "Together these used 9.0 vCPU-hours.", "These runs were for 3 cuts of its faces together."]}}